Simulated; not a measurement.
{"formula": "Sc3Pt2Sn3", "space_group": "P-62m", "property": "orbital make-up of the electronic states", "method": {"name": "r²SCAN, with Löwdin's projections of the states", "program": "our DFT code", "known_error": "In our tests on 61 crystals, our DFT code and VASP agreed within 0.05 eV on a centre and 1 point on a share nine times in ten, but another choice of orbitals often changes a share by 10 to 60% of itself, and typically moves a centre by 0.1 eV, or by 0.3 for an early metal's d and 0.7 for a metal's p."}, "notes": ["Our DFT code projects the states on free atoms' orbitals, made orthogonal by Löwdin's method, and our own script averages over energy, so counts and shares are approximate.", "A shell's centre is the mean energy of the middle 80% of its filled states, over all its element's atoms, and its marks are the means around their 10% and 90% points. Its count includes its share of the bonds, so a formally empty shell has one too.", "Energies are from the Fermi level, and states are counted down to −12 eV, or −17 for Sc 3d, Sn 5s and Sn 5p. A shell may have gaps between its marks, so its centre is a mean and needn't be a level. Weight in a distant band can pull a mark far out, and the centre too.", "Densities of states are of both spins, and are converged to about 5%, except beside narrow peaks and in dips. Those at the Fermi level are averaged over about 0.1 eV, so beside a steep edge they take in its tail.", "The rest of the states lies in shells that aren't named, such as most elements' outer s, or in no orbital, as between the atoms. Most metals' empty p shells aren't projected on, so their neighbours' counts and shares take in part of that weight.", "The d shell of Sc is wide enough to take in part of the neighbours' states, so its weight in the filled states and at the Fermi level can be too high.", "These states are calculated without spin–orbit coupling, which would split Pt 5d and Sn 5p."], "values": {"filled_shells": {"Sc 3d": {"electrons_per_atom": 1.9, "centre_eV": -2.61, "lower_mark_eV": -6.0, "upper_mark_eV": -0.4}, "Pt 5d": {"electrons_per_atom": 9.0, "centre_eV": -3.88, "lower_mark_eV": -4.9, "upper_mark_eV": -2.4}, "Sn 5s": {"electrons_per_atom": 1.5, "centre_eV": -7.78, "lower_mark_eV": -9.9, "upper_mark_eV": -2.7}, "Sn 5p": {"electrons_per_atom": 2.9, "centre_eV": -3.27, "lower_mark_eV": -6.7, "upper_mark_eV": -0.9}}, "states_at_the_fermi_level_per_eV_per_atom": 0.44, "mean_states_per_eV_per_atom_in_ranges_from_the_fermi_level": {"−1.5 to 0 eV": 0.42, "−0.3 to 0 eV": 0.41, "0 to 0.3 eV": 0.48, "0 to 1.5 eV": 0.67}, "shares_at_the_fermi_level_percent": {"Sc 3d": 46, "Sn 5p": 25, "Pt 5d": 10, "Sn 5s": 4, "the rest": 14}, "states_at_the_fermi_level_per_eV_per_atom_of_its_element": {"Sc 3d": 0.54, "Pt 5d": 0.18, "Sn 5s": 0.052, "Sn 5p": 0.29}}, "structure": {"cell": {"a": 7.47, "c": 3.374}, "sites": [["Sc", "3f", 0.4018, 0, 0], ["Pt", "2d", "1/3", "2/3", 0.5], ["Sn", "3g", 0.751, 0, 0.5]], "relaxed_in": "r²SCAN", "starting_structure": "a calculated one from the Alexandria database"}, "ground_state": {"method": "r²SCAN", "program": "our DFT code", "energy_above_hull_meV_per_atom": 49, "magnetic_order": "none"}, "notes_on_the_results": {"notes": ["Within 1.5 eV of the Fermi level the density of states, per eV and atom and averaged over about 0.1 eV, is highest (1.63) at the upper end of that range. Within 1.5 eV of the Fermi level it is lowest (0.33) at −1.10 eV."]}, "run_times": {"this_property": ["Our DFT code, r²SCAN single point with density of states (8 atoms, 396 k-points, 1,900-point k-mesh for the density of states): 65 s on 4 vCPUs (AMD EPYC)."]}}